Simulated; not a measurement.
{"formula": "SbSBr", "space_group": "Pnma", "property": "the gap and the moments in a hybrid functional", "method": {"name": "a hybrid functional, starting from the crystal as relaxed in r²SCAN+rVV10", "program": "dft", "settings": {"hybrid": "r2SCAN0"}, "run_in": "r²SCAN0", "as_run": ["The DFT code calculated the crystal as relaxed in r²SCAN+rVV10, with no atom moved, in r²SCAN0, which has 25% exact exchange at every range, with the rest of exchange and correlation from r²SCAN."], "in_general": "Bands and any moments are made self-consistent in the hybrid from the ground state's magnetic order, with atoms held and without spin–orbit coupling. The less a crystal screens, the more exact exchange it needs. In our tests against 125 nonmagnetic solids' measured gaps, HSE06 was mostly nearer where PBE0 gave under 5 eV, which averaged 0.5 too wide. PBE0 was nearer above. Beyond 6.5 eV both fell short. The DFT code gives the levels and the moments, and our own scripts find the band edges among them."}, "notes": ["The DFT code calculated the crystal as relaxed in r²SCAN+rVV10, with no atom moved, in r²SCAN0, which has 25% exact exchange at every range, with the rest of exchange and correlation from r²SCAN."], "structure": {"cell": {"a": 8.332, "b": 3.948, "c": 9.774}, "sites": [["Sb", "4c", 0.1199, 0.25, 0.1331], ["S", "4c", 0.339, 0.25, 0.4531], ["Br", "4c", 0.0129, 0.25, 0.6762]], "relaxed_in": "r²SCAN+rVV10", "starting_structure": "a measured one from the Crystallography Open Database"}, "values": {"band_gap_by_r²SCAN0_in_eV": 3.23}, "notes_on_the_results": {"notes": ["Band gap (r²SCAN0): 3.23 eV, indirect, from a point near k = (0, 0.22, 0) to a point near k = (0.25, 0, 0.33). The least direct gap is 3.42 eV, at a point near k = (0.21, 0, 0.37). r²SCAN+rVV10's own gap is 1.96 eV, and its least direct gap is 2.11 eV. Here k is in the reciprocal axes of the conventional cell."]}, "run_times": {"this_calculation": ["r²SCAN0 single point with band energies (12 atoms, 32 k-points, bands at 4 k-points): 45 s on 16 vCPUs (Intel Xeon)."]}}